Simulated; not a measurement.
{"series": "MoO2(acac)2* → MoO2(CH3C(O)CHC(CH2)O)(acac)* + H* (acac is acetylacetonate, C5H7O2) on Mo(321)", "what_changes": "the layer that covers the face", "about": "These values are gathered from the members' own records, and the series may have further members that aren't given here. A pair of members is compared in the methods that have both. The methods disagree on it if two put it in opposite orders, each by more than any stated margin, and it's otherwise too close to tell if one is within that margin. Signs are counted likewise. A percentage is null where the mean size is within the margin. Agreement between methods doesn't show that they're right.", "quantities": [{"quantity": "the top above the free molecule, in eV", "methods_and_checks": ["Plane-wave PAW DFT. rev-vdW-DF2 made the structures and vibrations, from starts that learned potentials proposed, and r²SCAN+rVV10, optB88-vdW and RPBE are single points on those structures. optB88-vdW is close kin to rev-vdW-DF2, so their agreement shows little. RPBE has no dispersion, so it binds large fragments too weakly, to the slab and to each other. A star marks what is adsorbed. Energies are electronic, with no zero-point energy unless they say so. PET-MAD ran with D3 dispersion. A covered cell keeps its whole layer, and no barrier to getting through that is counted. Against 15 barriers of small molecules on Ru, Rh, Ir and NiAl, derived from measurements (three are those of functionals that match molecular beams, one of them RPBE), the mean absolute error was 0.41 eV (46% of the mean size) in rev-vdW-DF2, 0.50 (55%) in r²SCAN+rVV10, 0.35 (39%) in optB88-vdW and 0.16 (18%) in RPBE. On average rev-vdW-DF2 put the 7 from the gas 0.56 eV (77%) too low, the 5 splittings on the surface 0.29 eV (31%) too low and the 3 recombinations 0.28 eV (22%) too high. In rev-vdW-DF2, 29 differences between them of over 0.2 eV (0.87 on average) were 58% off, and 86% had the right sign. So rev-vdW-DF2 missed our pass mark (0.2 eV and 25%, with differences under 50% off and 85% right in sign). RPBE met it. Trends between faces are barely tested. No measured case had a halogen, a precursor or a large ligand, or was on Mo or a silicide. That check is of clean faces. Among spectators only two values were checked, water's binding among O on Ru and CO's barrier to burning among O on Rh (with 0.44 of a layer, against the measured 0.5), and the mean absolute error was 0.18 eV (20% of the mean size) in rev-vdW-DF2, 0.33 (37%) in r²SCAN+rVV10, 0.18 (21%) in optB88-vdW and 0.27 (30%) in RPBE. These are too few for a pass."], "members": [{"member": "none", "rev-vdW-DF2": -6.58, "r²SCAN+rVV10": -7.5, "optB88-vdW": -6.35, "RPBE": -3.12}, {"member": "acac*, 2 in the cell, or 1.2 a nm² (acac is acetylacetonate, C5H7O2)", "note": "Its own record lists doubts.", "rev-vdW-DF2": -5.24, "r²SCAN+rVV10": -5.96, "optB88-vdW": -5.56, "RPBE": -2.03}, {"member": "Al*, 9 in the cell, or 5.4 a nm²", "note": "Its own record lists doubts.", "rev-vdW-DF2": -5.93, "r²SCAN+rVV10": -6.64, "optB88-vdW": -5.96, "RPBE": -2.54}, {"member": "CH3*, 9 in the cell, or 5.4 a nm²", "note": "Its own record lists doubts. ", "rev-vdW-DF2": -4.19, "r²SCAN+rVV10": -4.81, "optB88-vdW": -4.13, "RPBE": 0.65}, {"member": "CO*, 9 in the cell, or 5.4 a nm²", "note": "Its own record lists doubts. ", "rev-vdW-DF2": -4.02, "r²SCAN+rVV10": -4.46, "optB88-vdW": -4.07, "RPBE": -0.09}, {"member": "Si*, 9 in the cell, or 5.4 a nm²", "note": "Its own record lists doubts.", "rev-vdW-DF2": -3.35, "r²SCAN+rVV10": -4.0, "optB88-vdW": -3.41, "RPBE": -0.22}, {"member": "H*, 13 in the cell, or 7.8 a nm²", "note": "Its own record lists doubts.", "rev-vdW-DF2": -5.52, "r²SCAN+rVV10": -6.23, "optB88-vdW": -5.12, "RPBE": -1.47}, {"member": "O*, 13 in the cell, or 7.8 a nm²", "note": "Its own record lists doubts.", "rev-vdW-DF2": -3.19, "r²SCAN+rVV10": -3.85, "optB88-vdW": -3.13, "RPBE": 0.67}, {"member": "NH*, 15 in the cell, or 9.0 a nm²", "note": "Its own record lists doubts. ", "rev-vdW-DF2": -3.34, "r²SCAN+rVV10": -3.78, "optB88-vdW": -3.38, "RPBE": -0.21}, {"member": "B*, 27 in the cell, or 16.2 a nm²", "note": "Its own record lists doubts.", "rev-vdW-DF2": -3.36, "r²SCAN+rVV10": -3.88, "optB88-vdW": -3.49, "RPBE": -0.24}], "agreement": {"margin": 0.05, "all methods but RPBE": {"on_each_member's_sign": {"agree": 10, "disagree": 0}, "on_each_pair's_order": {"agree": 39, "disagree": 3, "too_close_to_tell": 3}}, "all methods": {"on_each_member's_sign": {"agree": 8, "disagree": 2}, "on_each_pair's_order": {"agree": 31, "disagree": 10, "too_close_to_tell": 4}}, "r²SCAN+rVV10 against rev-vdW-DF2": {"on_each_member's_sign": {"agree": 10, "disagree": 0}, "on_each_pair's_order": {"agree": 40, "disagree": 1, "too_close_to_tell": 4}, "mean_difference": -0.639, "mean_absolute_difference_as_percent_of_the_mean_size": 14.3, "mean_absolute_difference_in_changes_between_members_as_percent_of_their_mean_size": 11.5}, "optB88-vdW against rev-vdW-DF2": {"on_each_member's_sign": {"agree": 10, "disagree": 0}, "on_each_pair's_order": {"agree": 41, "disagree": 1, "too_close_to_tell": 3}, "mean_difference": 0.012, "mean_absolute_difference_as_percent_of_the_mean_size": 3.1, "mean_absolute_difference_in_changes_between_members_as_percent_of_their_mean_size": 15.2}, "RPBE against rev-vdW-DF2": {"on_each_member's_sign": {"agree": 8, "disagree": 2}, "on_each_pair's_order": {"agree": 33, "disagree": 8, "too_close_to_tell": 4}, "mean_difference": 3.61, "mean_absolute_difference_as_percent_of_the_mean_size": 80.8, "mean_absolute_difference_in_changes_between_members_as_percent_of_their_mean_size": 42.8}}}]}